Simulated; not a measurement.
{"formula": "LiLuCl4", "space_group": "P2/c", "property": "relaxed structure and formation energy", "method": {"name": "r²SCAN+rVV10", "program": "dft"}, "notes": ["The hull is built from a list of measured and predicted phases of these elements, in the same method. Most of those were relaxed by a learned potential and then loosely by DFT, which in a few left the potential's cell as it was.", "A label such as Cl1 counts that element's sites, in the structure's order.", "The formation energy is relative to bcc Li, hcp Lu (ferromagnetic in r²SCAN+rVV10, unlike the real metal; the moments lower that metal by about 25 meV per Lu atom) and Cl₂ molecules.", "The gap of a halide in r²SCAN+rVV10 is typically 25 to 35% too narrow, by our tests."], "caution": "Some of these results are doubtful; see the notes after them.", "values": {"formation_energy_eV_per_atom": -2.451, "energy_above_hull_meV_per_atom": 5, "cohesive_energy_eV_per_atom": 4.36, "band_gap_eV": 5.21, "gap_is_direct": false, "least_direct_gap_eV": 5.34, "density_g_per_cm3": 3.87, "volume_Å3_per_atom": 23.18, "magnetic_order": "none", "dimensions_of_bonding": 3, "is_polar": false, "nearest_neighbours_Å": {"Li–Cl": 2.49, "Lu–Cl": 2.51}, "neighbours": {"Li": "6 Cl (2 at 2.49, 2 at 2.50 and 2 at 2.74 Å) [LiCl₆ octahedron, uneven bonds, angles 86 to 94°]", "Lu": "6 Cl (2 at 2.51, 2 at 2.59 and 2 at 2.66 Å) [LuCl₆ octahedron, angles 82 to 98°]", "Cl1": "2 Li at 2.49 and 2.50 Å and 1 Lu at 2.51 Å", "Cl2": "2 Lu at 2.59 and 2.66 Å and 1 Li at 2.74 Å"}, "shortest_distances_of_other_pairs_Å": {"Li–Li": 3.64, "Lu–Lu": 3.96}, "lowest_mixture_of_other_formulas": [{"formula": "LuCl3", "space_group": "R-3", "share_of_atoms": 0.667, "formation_energy_eV_per_atom": -2.621, "structure_is_by_analogy": true}, {"formula": "LiCl", "space_group": "Fm-3m", "share_of_atoms": 0.333, "formation_energy_eV_per_atom": -2.126, "structure_is_from": "the Materials Project"}], "energy_above_that_mixture_meV_per_atom": 5}, "structure": {"cell": {"a": 5.931, "b": 7.297, "c": 6.428, "beta": 91.3}, "sites": [["Li", "2e", 0, 0.1175, 0.25], ["Lu", "2f", 0.5, 0.658, 0.25], ["Cl", "4g", 0.2373, 0.1163, 0.5759], ["Cl", "4g", 0.2595, 0.387, 0.0783]], "relaxed_in": "r²SCAN+rVV10", "before_relaxation": {"source": "a calculated one, made by putting other elements into a structure from the Materials Project or the Crystallography Open Database and relaxing it with the learned potential PET-OMat", "space_group": "P2/c", "cell": {"a": 6.462, "b": 7.8, "c": 6.648, "beta": 104.9}, "sites": [["Li", "2e", 0, 0.0155, 0.25], ["Lu", "2f", 0.5, 0.6383, 0.25], ["Cl", "4g", 0.2314, 0.1298, 0.5689], ["Cl", "4g", 0.277, 0.3956, 0.0205]]}}, "notes_on_the_results": {"notes": ["DFT reaches this structure both by itself and after a learned potential has taken the relaxation's first steps. No distortion of lower symmetry was looked for, except any that an order of spins or orbitals brings, so the crystal may be unstable against one.", "The crystal's relaxation moved far from the starting structure.", "Through its 6 Cl, Li shares edges with 2 Li, and corners with 8 Lu. Through its 6 Cl, Lu shares edges with 2 Lu, and corners with 8 Li.", "Another structure of this formula, one built by analogy with a form of NaLuCl₄, in space group Pbcn, lies 10 meV per atom above the crystal.", "No moments survive from a start with parallel spins.", "The band gap is indirect, from Γ to a point near k = (0.05, 0, 0.45). The least direct gap lies at a point near k = (0.07, 0, 0.4). Here k is in the reciprocal axes of the conventional cell."], "on_the_method": {"known_error": "On compounds with a large volume per atom in our tests, it missed measured formation enthalpies by 0.06 eV per atom and volumes by 1.7% on average. Its competing phases and elements may have used any of our builds. Put on one zero, their energies agreed within 0.13 meV per atom in nine of ten, but about one magnetic run in fifty ended in another state."}}, "run_times": {"relaxation_and_ground_state": ["The learned potential PET-MAD, first guess at the structure, which DFT may not use (12 atoms): 12 s on 4 vCPUs (AMD EPYC).", "r²SCAN+rVV10 single point, 2 runs (12 atoms, 36 k-points, spin-polarised): 18 to 21 s each on 4 vCPUs (Intel Xeon).", "r²SCAN+rVV10 single point (12 atoms, 144 k-points): 10 s on 16 vCPUs (Intel Xeon).", "r²SCAN+rVV10 relaxation, 2 runs (12 atoms): 7 s (3×3×3 k-mesh, 8 steps) and 15 s (36 k-points, 7 steps) on 16 vCPUs.", "r²SCAN+rVV10 relaxation (12 atoms, 24 k-points, 2 steps): 10 s on 4 vCPUs (Intel Xeon).", "r²SCAN+rVV10 single point with band energies (12 atoms, 36 k-points, bands at 99 k-points): 19 s on 16 vCPUs (Intel Xeon).", "r²SCAN+rVV10 single point with band energies, 2 runs (12 atoms, 36 k-points): 15 s (bands at 31 k-points) and 32 s (bands at 20 k-points) on 4 vCPUs (Intel Xeon).", "Together these used 21 vCPU-minutes."]}}